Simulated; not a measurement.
{"formula": "CoPO4", "space_group": "Pna2_1", "property": "phonon spectrum", "method": {"name": "harmonic phonons by finite displacements in r²SCAN+U", "program": "The DFT code for the forces and phonopy 4.13 for the dynamical matrices, with our own scripts for the force constants, their interpolation and the sums", "known_error": "In our tests of r²SCAN on magnetic insulators, mostly with a U, the highest optical frequency at Γ, without any longitudinal shift, was typically 1% from the measured one and at worst 35% (17 crystals), and the entropy, which lacks the spins' part, up to 22% too low (4). Those tests had phonopy's usual interpolation, and not this one, which hasn't been tested against measurement. It's least sure for the softest sound waves, which it can make too stiff or too soft, and so for the displacements, above all in layers, chains or molecules."}, "notes": ["The force constants are from frozen waves at 8 distinct wavevectors, on a superlattice that is at least 10 Å across. One further wave was calculated apart, and the interpolation doesn't use it.", "The LO–TO splitting is from Born charges and ε∞ found by perturbation theory with PBEsol+U, on the crystal as relaxed in PBEsol+U, with a U of 3.32 eV on Co, so the longitudinal modes and the highest frequency are less sure than the rest.", "The optical frequencies at Γ are without the shift of the longitudinal modes.", "The sums over the modes are given whether or not the crystal survives to each temperature, and leave out anharmonicity, thermal expansion and the spins' part.", "An instability between the calculated wavevectors could be missed, as could a weak one to a uniform strain.", "The Debye temperature is that of a Debye spectrum with the same mean frequency, and can lie far from the usual one, which rests on the sound waves.", "Wavevectors q are in the reciprocal axes of the conventional cell.", "The remaining notes are on the crystal's structure and ground state.", "In our tests on oxides, the gap in r²SCAN with a U missed measured ones by 0.5 eV on average, and was about as often too wide as too narrow.", "r²SCAN+U can choose the wrong magnetic order, or give one to a crystal that really has none."], "caution": "The crystal's structure or ground state is in some doubt; see the notes after the results.", "structure": {"cell": {"a": 10.43, "b": 5.08, "c": 6.657}, "sites": [["Co", "4a", 0.1527, 0.1667, 0], ["P", "4a", 0.0963, 0.6687, 0.2552], ["O", "4a", 0.0433, 0.2516, 0.7942], ["O", "4a", 0.1028, 0.3708, 0.2166], ["O", "4a", 0.1448, 0.8126, 0.0669], ["O", "4a", 0.1769, 0.7346, 0.4423]], "relaxed_in": "r²SCAN+U (U = 2.3 eV on Co)", "starting_structure": "a calculated one from the Materials Project"}, "values": {"has_imaginary_modes": false, "highest_frequency_cm-1": 1158, "optical_frequencies_at_gamma_cm-1": [55, 58, 59, 75, 75, 97, 98, 104, 106, 123, 127, 133, 147, 152, 159, 165, 183, 208, 233, 235, 247, 286, 312, 315, 317, 323, 328, 329, 346, 350, 353, 360, 363, 365, 388, 389, 394, 456, 469, 470, 485, 589, 590, 591, 593, 606, 608, 611, 622, 634, 649, 649, 658, 965, 969, 971, 976, 983, 990, 991, 991, 1003, 1016, 1018, 1027, 1027, 1110, 1124, 1153], "highest_longitudinal_frequency_at_gamma_cm-1": 1158, "frequencies_at_zone_boundary_cm-1": {"q = (1/2, 0, 0)": [28, 28, 43, 43, 53, 53, 75, 75, 91, 91, 114, 114, 126, 126, 143, 143, 153, 153, 165, 165, 222, 222, 248, 248, 290, 290, 323, 323, 327, 327, 344, 344, 349, 349, 362, 362, 380, 380, 395, 395, 470, 470, 485, 485, 586, 586, 599, 599, 606, 606, 616, 616, 639, 639, 657, 657, 966, 966, 979, 979, 990, 990, 992, 992, 1014, 1014, 1027, 1027, 1110, 1110, 1153, 1153], "q = (0, 0, 1/2)": [34, 34, 35, 35, 59, 59, 69, 69, 87, 87, 113, 113, 137, 137, 139, 139, 154, 154, 170, 170, 221, 221, 241, 241, 306, 306, 326, 326, 335, 335, 337, 337, 358, 358, 360, 360, 384, 384, 385, 385, 462, 462, 470, 470, 596, 596, 598, 598, 607, 607, 616, 616, 650, 650, 652, 652, 965, 965, 976, 976, 994, 994, 996, 996, 1022, 1022, 1023, 1023, 1120, 1120, 1130, 1130], "q = (0, 1/2, 1/2)": [39, 39, 46, 46, 82, 82, 94, 94, 98, 98, 114, 114, 120, 120, 137, 137, 155, 155, 181, 181, 198, 198, 225, 225, 296, 296, 313, 313, 323, 323, 338, 338, 362, 362, 369, 369, 392, 392, 400, 400, 465, 465, 486, 486, 587, 587, 605, 605, 609, 609, 614, 614, 639, 639, 646, 646, 960, 960, 972, 972, 986, 986, 1000, 1000, 1022, 1022, 1024, 1024, 1120, 1120, 1131, 1131], "q = (0, 1/2, 0)": [42, 42, 53, 53, 57, 57, 87, 87, 100, 100, 120, 120, 133, 133, 137, 137, 155, 155, 174, 174, 197, 197, 229, 229, 290, 290, 313, 313, 326, 326, 345, 345, 360, 360, 365, 365, 392, 392, 409, 409, 464, 464, 492, 492, 594, 594, 601, 601, 606, 606, 609, 609, 635, 635, 649, 649, 958, 958, 974, 974, 986, 986, 998, 998, 1022, 1022, 1025, 1025, 1119, 1119, 1139, 1139], "q = (1/2, 0, 1/2)": [43, 43, 43, 43, 60, 60, 60, 60, 109, 109, 109, 109, 132, 132, 132, 132, 159, 159, 159, 159, 232, 232, 232, 232, 315, 315, 315, 315, 337, 337, 337, 337, 358, 358, 358, 358, 384, 384, 384, 384, 467, 467, 467, 467, 598, 598, 598, 598, 611, 611, 611, 611, 650, 650, 650, 650, 970, 970, 970, 970, 995, 995, 995, 995, 1022, 1022, 1022, 1022, 1126, 1126, 1126, 1126], "q = (1/2, 1/2, 0)": [53, 53, 53, 53, 70, 70, 75, 75, 107, 107, 118, 118, 133, 133, 136, 136, 151, 151, 161, 161, 206, 206, 230, 230, 290, 290, 306, 306, 326, 326, 348, 348, 361, 361, 365, 365, 396, 396, 406, 406, 467, 467, 491, 491, 596, 596, 599, 599, 603, 603, 613, 613, 633, 633, 650, 650, 960, 960, 970, 970, 987, 987, 999, 999, 1022, 1022, 1025, 1025, 1120, 1120, 1139, 1139], "q = (1/2, 1/2, 1/2)": [55, 55, 56, 56, 65, 65, 77, 77, 111, 111, 116, 116, 119, 119, 142, 142, 161, 161, 169, 169, 204, 204, 221, 221, 292, 292, 306, 306, 332, 332, 341, 341, 359, 359, 371, 371, 395, 395, 398, 398, 468, 468, 483, 483, 592, 592, 598, 598, 611, 611, 614, 614, 640, 640, 646, 646, 960, 960, 971, 971, 988, 988, 999, 999, 1022, 1022, 1024, 1024, 1122, 1122, 1129, 1129]}, "dispersion_cm-1": {"(ζ, 0, 0)": {"ζ = 0": [0, 0, 0, 55, 57, 59, 75, 75, 97, 100, 104, 106, 123, 127, 133, 148, 152, 159, 165, 183, 208, 233, 247, 248, 286, 312, 315, 318, 323, 328, 329, 346, 350, 354, 360, 365, 378, 389, 390, 394, 469, 470, 479, 485, 589, 590, 593, 595, 606, 608, 611, 622, 634, 649, 649, 659, 965, 969, 976, 983, 990, 991, 991, 992, 1012, 1016, 1027, 1027, 1108, 1110, 1137, 1153], "ζ = 1/4*": [15, 23, 26, 47, 56, 66, 67, 78, 94, 96, 109, 112, 123, 128, 135, 149, 151, 157, 164, 175, 211, 236, 239, 252, 285, 301, 322, 322, 324, 328, 334, 346, 350, 354, 360, 362, 381, 384, 390, 396, 469, 470, 481, 485, 587, 589, 596, 597, 606, 607, 612, 620, 636, 644, 653, 658, 965, 968, 977, 982, 990, 990, 992, 992, 1013, 1016, 1027, 1027, 1109, 1110, 1144, 1155], "ζ = 1/2": [28, 28, 43, 43, 53, 53, 75, 75, 91, 91, 114, 114, 126, 126, 143, 143, 153, 153, 165, 165, 222, 222, 248, 248, 290, 290, 323, 323, 327, 327, 344, 344, 349, 349, 362, 362, 380, 380, 395, 395, 470, 470, 485, 485, 586, 586, 599, 599, 606, 606, 616, 616, 639, 639, 657, 657, 966, 966, 979, 979, 990, 990, 992, 992, 1014, 1014, 1027, 1027, 1110, 1110, 1153, 1153]}, "(0, ζ, 0)": {"ζ = 0": [0, 0, 0, 55, 57, 59, 75, 75, 97, 98, 104, 108, 123, 127, 133, 147, 153, 161, 165, 183, 208, 235, 240, 247, 286, 312, 317, 323, 324, 329, 337, 346, 353, 354, 360, 363, 365, 388, 393, 394, 456, 470, 485, 485, 589, 590, 591, 596, 606, 608, 613, 622, 634, 649, 651, 658, 965, 969, 971, 976, 983, 990, 991, 1003, 1016, 1018, 1027, 1027, 1110, 1117, 1124, 1158], "ζ = 1/4*": [30, 43, 54, 59, 62, 63, 75, 80, 90, 101, 109, 116, 122, 127, 133, 147, 152, 157, 160, 182, 200, 218, 231, 245, 291, 295, 308, 323, 326, 333, 339, 349, 354, 356, 364, 366, 377, 393, 402, 404, 459, 467, 488, 490, 590, 591, 592, 598, 601, 608, 609, 621, 633, 645, 650, 655, 958, 963, 968, 980, 983, 989, 1000, 1006, 1019, 1020, 1026, 1027, 1116, 1116, 1125, 1150], "ζ = 1/2": [42, 42, 53, 53, 57, 57, 87, 87, 100, 100, 120, 120, 133, 133, 137, 137, 155, 155, 174, 174, 197, 197, 229, 229, 290, 290, 313, 313, 326, 326, 345, 345, 360, 360, 365, 365, 392, 392, 409, 409, 464, 464, 492, 492, 594, 594, 601, 601, 606, 606, 609, 609, 635, 635, 649, 649, 958, 958, 974, 974, 986, 986, 998, 998, 1022, 1022, 1025, 1025, 1119, 1119, 1139, 1139]}, "(0, 0, ζ)": {"ζ = 0": [0, 0, 0, 55, 58, 59, 75, 75, 98, 98, 104, 106, 123, 127, 133, 147, 152, 159, 179, 183, 208, 233, 235, 248, 307, 312, 315, 317, 328, 329, 336, 350, 353, 360, 363, 365, 369, 388, 389, 394, 456, 469, 470, 485, 589, 591, 593, 602, 606, 608, 611, 622, 642, 649, 649, 658, 969, 971, 976, 982, 990, 991, 991, 1003, 1016, 1018, 1027, 1027, 1106, 1110, 1124, 1153], "ζ = 1/4*": [31, 35, 36, 47, 50, 51, 55, 78, 94, 103, 104, 120, 121, 132, 132, 146, 154, 162, 170, 178, 211, 230, 238, 245, 309, 310, 315, 321, 332, 333, 337, 347, 354, 359, 360, 363, 377, 385, 387, 391, 458, 467, 469, 478, 592, 594, 595, 601, 606, 610, 610, 621, 645, 649, 650, 656, 966, 970, 973, 979, 992, 993, 993, 1001, 1017, 1020, 1025, 1027, 1111, 1116, 1124, 1146], "ζ = 1/2": [34, 34, 35, 35, 59, 59, 69, 69, 87, 87, 113, 113, 137, 137, 139, 139, 154, 154, 170, 170, 221, 221, 241, 241, 306, 306, 326, 326, 335, 335, 337, 337, 358, 358, 360, 360, 384, 384, 385, 385, 462, 462, 470, 470, 596, 596, 598, 598, 607, 607, 616, 616, 650, 650, 652, 652, 965, 965, 976, 976, 994, 994, 996, 996, 1022, 1022, 1023, 1023, 1120, 1120, 1130, 1130]}}, "density_of_states": {"bin_width_cm-1": 100, "percent_of_modes": [13, 15, 7, 19, 7, 5, 12, 0, 0, 10, 7, 6]}, "mean_frequency_cm-1": 476, "mean_frequency_by_element_cm-1": {"Co": 246, "P": 615, "O": 499}, "debye_temperature_of_the_mean_frequency_K": 913, "widest_gap_cm-1": 296, "branch_groups": [{"branches": 20, "range_cm-1": [0, 183], "kinetic_energy_percent": {"O": 59, "Co": 29, "P": 12}}, {"branches": 4, "range_cm-1": [194, 252], "kinetic_energy_percent": {"O": 53, "Co": 39}}, {"branches": 16, "range_cm-1": [285, 409], "kinetic_energy_percent": {"O": 71, "Co": 19}}, {"branches": 4, "range_cm-1": [456, 493], "kinetic_energy_percent": {"O": 86}}, {"branches": 8, "range_cm-1": [586, 622], "kinetic_energy_percent": {"O": 62, "P": 29}}, {"branches": 4, "range_cm-1": [632, 659], "kinetic_energy_percent": {"O": 66, "P": 23, "Co": 11}}, {"branches": 12, "range_cm-1": [955, 1027], "kinetic_energy_percent": {"O": 75, "P": 25}}, {"branches": 4, "range_cm-1": [1106, 1158], "kinetic_energy_percent": {"O": 65, "P": 35}}], "zero_point_energy_meV_per_atom": 88.6, "vibrational_free_energy_meV_per_atom": {"50 K": 88, "100 K": 86, "200 K": 76, "298 K": 60, "600 K": -22, "1000 K": -182}, "vibrational_entropy_J_per_K_mol_atoms": {"50 K": 2.4, "100 K": 6.1, "200 K": 13.1, "298 K": 18.9, "600 K": 32.3, "1000 K": 43.9}, "isochoric_heat_capacity_J_per_K_mol_atoms": {"50 K": 3.8, "100 K": 7.4, "200 K": 12.8, "298 K": 16.4, "600 K": 21.6, "1000 K": 23.6}, "isochoric_specific_heat_at_298_K_J_per_g_K": 0.639, "mean_on_site_force_constant_N_per_m": {"Co": 330, "P": 933, "O": 345}, "rms_displacement_along_one_axis_at_298_K_Å": {"Co": 0.125, "P": 0.12, "O": 0.15}, "rms_displacement_along_one_axis_at_0_K_Å": {"Co": 0.048, "P": 0.048, "O": 0.068}, "rms_displacement_by_axis_at_298_K_Å": {"Co": {"a": 0.12, "b": 0.121, "c": 0.133}, "P": {"a": 0.118, "b": 0.117, "c": 0.123}, "O": {"a": 0.154, "b": 0.151, "c": 0.145}}}, "ground_state": {"method": "r²SCAN+U", "program": "dft", "energy_above_hull_meV_per_atom": 68, "magnetic_order": "antiferromagnetic"}, "notes_on_the_results": {"notes": ["For the interpolation, each force constant, apart from the dipoles' part, which is summed by Ewald's method, is shared among its pair's periodic images, with weights that fall as the seventh power of their distance, and the shares are then adjusted to meet Born and Huang's conditions of rotational invariance and zero stress. That leaves the modes at the superlattice's own wavevectors as they were calculated.", "Calculated apart, the lowest mode is 20 cm⁻¹ at q = (0, 1/6, 0), where the interpolation gives 21.", "The zone's boundary is listed only where a wave doubles the cell. The softest mode there has 41% of its kinetic energy on O, 39% on Co and 19% on P, and moves the atoms mostly along b.", "The forces are those of its calculated antiferromagnetic order at 0 K.", "The dispersion's lines are in the reciprocal axes of the conventional cell, and run from Γ up to the wave that doubles the primitive cell. A point with * is interpolated, which is least sure for the lowest branches, and can make a real mode imaginary, or an imaginary one real. At ζ = 0 the longitudinal modes have their shift for that direction.", "The remaining notes are on the crystal's structure and ground state.", "Another structure of this formula, one from the Materials Project in space group Cmcm, lies 53 meV per atom below the crystal.", "Another structure of this formula, one from the Materials Project in space group Pnma, lies 46 meV per atom below the crystal."]}, "run_times": {"this_property": ["r²SCAN+U single point, 184 runs (spin-polarised): from 25 s (24 atoms, 96 k-points) to 16 min (144 atoms, 15 k-points) on 16 vCPUs, summing to 8.1 h.", "PBEsol+U single point, 4 runs (24 atoms, spin-polarised): from 14 s (18 k-points, light settings) to 44 s (36 k-points) on 4 vCPUs (Intel Xeon), summing to 1.7 min.", "PBEsol+U single point (24 atoms, 108 k-points, spin-polarised): 16 s on 16 vCPUs (AMD EPYC).", "PBEsol+U search for the lowest filling of the orbitals, 2 runs (24 atoms, 8 k-points, spin-polarised, light settings): 18 to 37 s each on 4 vCPUs (Intel Xeon).", "PBEsol+U relaxation (24 atoms, 36 k-points, spin-polarised, 7 steps): 17 s on 16 vCPUs (AMD EPYC).", "PBEsol+U single point with band energies, 2 runs (24 atoms, 108 k-points, spin-polarised): 34 s (bands at 25 k-points) and 95 s (bands at 70 k-points) on 16 vCPUs (Intel Xeon).", "PBEsol+U DFPT permittivity and Born charges with their ground state (24 atoms, 72 k-points, further k-points of its own for the field's response, spin-polarised): 5.5 min on 16 vCPUs (Intel Xeon).", "phonopy, phonon spectrum and thermal properties from given force constants (24 atoms): 9 s on 4 vCPUs (Intel Xeon).", "phonopy, phonon spectrum and thermal properties from given force constants (24 atoms): 32 s on 1 vCPU (Intel Xeon).", "phonopy, phonon density of states from given force constants (24 atoms): 6 s on 1 vCPU (Intel Xeon).", "phonopy, phonon dispersion from given force constants (24 atoms): 1 s on 1 vCPU (Intel Xeon).", "Together these used 132 vCPU-hours."]}}